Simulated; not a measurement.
{"formula": "BaCuSb2", "space_group": "P4/nmm", "property": "orbital make-up of the electronic states", "method": {"name": "r²SCAN+rVV10, with Löwdin's projections of the states", "program": "our DFT code", "known_error": "In our tests on 61 crystals, our DFT code and VASP agreed within 0.05 eV on a centre and 1 point on a share nine times in ten, but another choice of orbitals often changes a share by 10 to 60% of itself, and typically moves a centre by 0.1 eV, or by 0.3 for an early metal's d and 0.7 for a metal's p."}, "notes": ["Our DFT code projects the states on free atoms' orbitals, made orthogonal by Löwdin's method, and our own script averages over energy, so counts and shares are approximate.", "A shell's centre is the mean energy of the middle 80% of its filled states, over all its element's atoms, and its marks are the means around their 10% and 90% points. Its count includes its share of the bonds, so a formally empty shell has one too.", "Energies are from the Fermi level, and states are counted down to −12 eV, or −17 for Ba 5p, Sb 5s and Sb 5p. A shell may have gaps between its marks, so its centre is a mean and needn't be a level. Weight in a distant band can pull a mark far out, and the centre too.", "Densities of states are of both spins, and are converged to about 5%, except beside narrow peaks and in dips. Those at the Fermi level are averaged over about 0.1 eV, so beside a steep edge they take in its tail.", "The rest of the states lies in shells that aren't named, such as most elements' outer s, or in no orbital, as between the atoms. Most metals' empty p shells aren't projected on, so their neighbours' counts and shares take in part of that weight.", "The empty d shell of Ba is projected on for the shares, and not for the counts.", "The d shell of Ba is wide enough to take in part of the neighbours' states, so its weight at the Fermi level can be too high.", "These states are calculated without spin–orbit coupling, which would split Ba 5p and Sb 5p."], "structure": {"origin_choice": 2, "cell": {"a": 4.465, "c": 11.453}, "sites": [["Ba", "2c", 0.25, 0.25, 0.2477], ["Cu", "2a", 0.75, 0.25, 0], ["Sb", "2b", 0.75, 0.25, 0.5], ["Sb", "2c", 0.25, 0.25, 0.8833]], "relaxed_in": "r²SCAN+rVV10", "starting_structure": "a calculated one from the Alexandria database"}, "values": {"filled_shells": {"Ba 5p": {"electrons_per_atom": 6.0, "centre_eV": -13.34, "lower_mark_eV": -13.5, "upper_mark_eV": -12.6}, "Cu 3d": {"electrons_per_atom": 9.8, "centre_eV": -3.1, "lower_mark_eV": -3.9, "upper_mark_eV": -2.0}, "Sb 5s": {"electrons_per_atom": 1.8, "centre_eV": -9.02, "lower_mark_eV": -10.5, "upper_mark_eV": -4.9}, "Sb 5p": {"electrons_per_atom": 4.0, "centre_eV": -2.27, "lower_mark_eV": -5.3, "upper_mark_eV": -0.5}}, "states_at_the_fermi_level_per_eV_per_atom": 0.51, "mean_states_per_eV_per_atom_in_ranges_from_the_fermi_level": {"−1.5 to 0 eV": 0.65, "−0.3 to 0 eV": 0.56, "0 to 0.3 eV": 0.44, "0 to 1.5 eV": 0.27}, "shares_at_the_fermi_level_percent": {"Sb 5p": 62, "Ba 5d": 23, "Cu 3d": 9, "Sb 5s": 2, "the rest": 4}, "states_at_the_fermi_level_per_eV_per_atom_of_its_element": {"Ba 5d": 0.47, "Cu 3d": 0.19, "Sb 5s": 0.017, "Sb 5p": 0.64}}, "ground_state": {"method": "r²SCAN+rVV10", "program": "our DFT code", "energy_above_hull_meV_per_atom": 54, "magnetic_order": "none"}, "notes_on_the_results": {"notes": ["Within 1.5 eV of the Fermi level the density of states, per eV and atom and averaged over about 0.1 eV, is highest (0.93) at −0.80 eV. Within 1.5 eV of the Fermi level it is lowest (0.13) at +1.10 eV.", "The remaining notes are on the crystal's structure and ground state.", "Another structure of this formula, one from Alexandria in space group Cmcm, lies 42 meV per atom below the crystal."]}, "run_times": {"this_property": ["Our DFT code, r²SCAN+rVV10 single point with density of states, 2 runs (8 atoms, 192 k-points, 1,350-point k-mesh for the density of states): 14 to 24 s each on 16 vCPUs (Intel Xeon).", "Of these, the runs added for the analysis of the shells (methods run: r²SCAN+rVV10) used 6.4 vCPU-minutes.", "Of these, the runs added for the analysis of the Fermi level (methods run: r²SCAN+rVV10) used 3.7 vCPU-minutes.", "A calculation may also rest on runs that weren't added for it."]}}